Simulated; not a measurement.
{"fragment": "W((CH3)3CN)2", "formula": "WC8H18N2", "face": "tetragonal WSi₂(112)", "about": "Part of a network of reactions for the thermal atomic layer deposition of WSi2 on itself. The slab was cut from the crystal at rev-vdW-DF2's lattice (a = 3.226, c = 7.858 Å), and is 8.4 Å thick, with its lowest 57% of atoms held and Si outermost. In rev-vdW-DF2 it had the lowest surface energy of 19 endings of 9 low-index faces that aren't polar, each in its smallest cell, at chemical potentials midway between those of the film's equilibria with its two neighbouring solids. In rev-vdW-DF2's tests of this slab with Cl, CO and an adatom, a finer k-mesh than the energies' moved an energy of adsorption by up to 0.005 eV (0.3%), a wider cell (where the site was the same) by 0.04 eV (2.4%), and more held layers by 0.09 eV (5.5%), where the percentages are of those energies' mean size. Its outer atoms shift off their symmetric places, in patterns that lie within 0.02 eV a cell of one another. The film is taken to be this form of the crystal, though it may grow in another, or be amorphous.", "method": "Plane-wave PAW DFT. rev-vdW-DF2 made the structures and vibrations, from starts that learned potentials proposed, and r²SCAN+rVV10, optB88-vdW and RPBE are single points on those structures. optB88-vdW is close kin to rev-vdW-DF2, so their agreement shows little, and RPBE has no dispersion, so it binds large fragments too weakly. A star marks what is adsorbed. Each fragment is alone in its cell on a clean face, where a film that grows is crowded and rough. Energies are electronic, with no zero-point energy unless they say so. The slab is W32Si80, with its lowest 64 atoms held, in a cell of 1.66 nm² by 27.5 Å, with a dipole correction. Its k-mesh is 2×2 shifted for structures and 3×3 shifted for energies, which are extrapolated from a Gaussian smearing of 0.2 eV. Each energy had a search for lower electronic states. rev-vdW-DF2's also tested for a magnet, and the other methods have spin only where it found one. Free molecules and solids were relaxed in rev-vdW-DF2 too, in cells and meshes of their own, and each method has one cutoff for them and the slab. Atoms count as bonded within 1.22 times the sum of their covalent radii plus 0.1 Å, and hollows of different stacking aren't told apart. Wavenumbers are with the slab held still, so by the reduced mass the stretch of a bond to one of its atoms is too low, by up to about half where that atom is much the lighter.", "search": "The learned potential PET-MAD relaxed 112 starts, which were made by docking it at random sites. It then tried 96 changes to the lowest. Another learned potential relaxed 144 more starts. DFT relaxed 4 of the proposed structures.", "known_errors": ["Against 9 binding energies of H, O and small molecules on Ru, Rh and Ir, derived from measurements, the mean absolute error was 0.33 eV (29% of the mean size) in rev-vdW-DF2, 0.49 (43%) in r²SCAN+rVV10, 0.33 (29%) in optB88-vdW and 0.29 (25%) in RPBE. In rev-vdW-DF2, all of them were too strong. RPBE's error is mostly that of NH₃ and two alkanes, which it binds too weakly or not at all. In rev-vdW-DF2, 7 differences between them of over 0.2 eV (0.61 on average) were 25% off, and 100% had the right sign. So rev-vdW-DF2 missed our pass mark (0.2 eV and 25%, with differences under 50% off and 85% right in sign). Trends between faces are barely tested. No measured case had a halogen, a precursor or a large ligand, or was on Mo or a compound.", "In all 26 whole reactions that were checked against tabulated enthalpies (of metal halides, carbonyls and RuO₄), all four methods put the way from the gaseous precursor to the film too far uphill, by a mean 1.6 to 1.9 eV a molecule (47% to 57% of the mean size). Their spread doesn't show this error, and how it's shared among the steps is unknown.", "A random 75 early fragments were searched again, about three times as hard and from another seed. In rev-vdW-DF2 that found a state over 0.1 eV lower (3% of a mean formation energy) in 6 of them, by at most 0.8 eV. The larger ones among them had had about 50 to 65 starts on PET-MAD, where later ones have 112."], "first_starts_that_became_something_else_on_PET-MAD": {"W((CH3)3CN)* + (CH3)3CN*": 2}, "formation_energy_eV": {"reaction": "W(solid) + 8 CH4(g) + 2 NH3(g) → W((CH3)3CN)2* + 10 H2(g)", "rev-vdW-DF2": 4.09, "r²SCAN+rVV10": 4.73, "optB88-vdW": 3.74, "RPBE": 7.16, "range": "3.42 eV, 69% of their mean size (0.99 eV without RPBE)", "signs": "agree"}, "in_rev-vdW-DF2": {"bonded": "W to 3 Si and 1 W; N to 1 Si (×2)", "bonds_to_the_slab_Å": {"W1–W(s)": [2.48], "W1–Si(s)": [2.52, 2.71, 2.73], "N15–Si(s)": [1.79], "N29–Si(s)": [1.82]}, "own_bonds_Å": {"C2–C6": 1.53, "C6–C7": 1.53, "C6–C11": 1.54, "W1–N15": 1.95, "C6–N15": 1.48, "C16–C20": 1.53, "C20–C21": 1.53, "C20–C25": 1.54, "W1–N29": 1.91, "C20–N29": 1.48}, "bader_charge_e": -1.2, "bader_charges_e": {"W1": 1.04, "C2": 0.02, "C6": 0.36, "C7": 0.01, "C11": 0.02, "N15": -1.53, "C16": 0.02, "C20": 0.36, "C21": 0.01, "C25": 0.02, "N29": -1.49}, "work_function_eV": {"clean": 4.64, "with_it": 3.8}, "d_band_centre_of_the_bonded_atoms_when_clean_eV": -0.3, "largest_move_of_a_slab_atom_Å": 0.46, "poses_and_their_eV_above_it_on_the_structures_mesh": [["W to 3 Si and 1 W; N to 1 Si (×2)", 0.0], ["W to 5 Si and 2 W; N to 1 Si", 0.02], ["W to 5 Si and 2 W; N to 1 Si (×2)", 0.18], ["W to 5 Si and 2 W; N to 1 Si; N to 1 Si and 1 W", 0.24]], "structure_Å": "W1 0.00 0.00 1.24; C2 -0.74 -1.78 4.12; H3 -1.04 -2.30 5.04; H4 -0.66 -0.71 4.34; H5 0.25 -2.16 3.82; C6 -1.76 -2.03 3.01; C7 -1.91 -3.55 2.80; H8 -0.95 -4.00 2.49; H9 -2.23 -4.02 3.74; H10 -2.67 -3.77 2.03; C11 -3.12 -1.42 3.38; H12 -3.49 -1.87 4.32; H13 -3.03 -0.33 3.52; H14 -3.86 -1.61 2.59; N15 -1.28 -1.38 1.76; C16 0.54 1.75 4.24; H17 1.04 0.77 4.32; H18 -0.55 1.60 4.20; H19 0.78 2.32 5.15; C20 1.03 2.49 3.00; C21 0.36 3.87 2.92; H22 0.70 4.43 2.03; H23 0.60 4.46 3.81; H24 -0.74 3.77 2.86; C25 2.56 2.64 3.04; H26 3.04 1.65 3.08; H27 2.85 3.21 3.93; H28 2.92 3.17 2.15; N29 0.67 1.70 1.80; W(s) -0.60 0.33 -1.14; Si(s) 1.90 -0.67 -0.26; Si(s) 0.79 2.35 0.09; Si(s) -1.90 -1.56 0.09"}, "run_times": ["a search for a fragment's poses with the learned potential PET-MAD (141 atoms): 1,321 s on 16 vCPUs (Intel Xeon).", "relaxations with a learned potential, and not DFT (141 atoms): 29 s on one shared H100.", "rev-vdW-DF2 relaxation of a slab, 5 runs (112 to 141 atoms): 51 to 1,255 s each on 16 vCPUs (AMD EPYC, Intel Xeon).", "rev-vdW-DF2 single point on a slab, with a search for lower electronic states, 4 runs (112 to 141 atoms): 35 to 368 s each on 16 vCPUs (AMD EPYC).", "r²SCAN+rVV10 single point on a slab, with a search for lower electronic states, 2 runs (112 to 141 atoms): 165 to 517 s each on 16 vCPUs (AMD EPYC, Intel Xeon).", "optB88-vdW single point on a slab, with a search for lower electronic states, 2 runs (112 to 141 atoms): 73 to 110 s each on 16 vCPUs (AMD EPYC).", "RPBE single point on a slab, with a search for lower electronic states, 2 runs (112 to 141 atoms): 62 to 63 s each on 16 vCPUs (AMD EPYC).", "rev-vdW-DF2 force constants of an adsorbate by finite differences in the DFT code, 5 runs (141 atoms): 680 to 977 s each on 16 vCPUs (AMD EPYC)."]}